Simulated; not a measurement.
{"formula": "Bi2RuO6", "space_group": "C2/m", "property": "surface energy and band edges", "of": {"face": "(2 0 -1)", "termination": "O, with O at 0.12 Å, O at 0.23 Å and RuO at 0.55 Å beneath it as cut"}, "method": {"name": "r²SCAN on a slab, with HSE06 for the band edges that are marked so", "program": "dft", "known_error": "Magnets with a gap are untested, and on ten faces of other crystals ionisation energies were on average 0.8 eV too low in r²SCAN and 0.4 eV off in HSE06, and up to 1.7 and 1.1 too low."}, "notes": ["The slab was started in the crystal's magnetic order, and no other was tried at the face.", "The band edges given are the crystal's own.", "The surface stress is rough: in our test on one face of a metal, it went from 0.8 to 1.9 N/m with the mesh and the thickness.", "The moments are sizes, for each element's outermost atoms, however deep those lie. Each is within a sphere whose radius is about 0.4 of its atom's shortest bond, so a change in that bond at the face changes the value by that alone.", "The cut breaks 5.2 Bi–O (2.31 Å) and 5.2 Ru–O (2.16 Å) bonds per nm², besides 15.7 Bi–O (2.96 to 2.99 Å) contacts, for the two new faces together.", "The slab's atoms weren't shaken in DFT, so any distortion that orders the orbitals at the face may have been missed. In our tests with a U on six faces whose ions have a choice of orbitals, shaking lowered two surface energies, by 12 and 23%.", "The slab is bare and stoichiometric. A learned potential (PET-OMat) chose its cut and starting positions, from which r²SCAN relaxed it, with its middle held. A reconstruction may have been missed.", "The remaining notes are on the crystal's structure and ground state.", "The magnetic orders were compared without spin–orbit coupling, which is strong on Ru, and can change which is lowest.", "r²SCAN can choose the wrong magnetic order, or give one to a crystal that really has none."], "caution": "Some of these results are doubtful; see the notes after them.", "values": {"surface_energy_J_per_m2": 0.51, "ionisation_energy_eV": 5.96, "electron_affinity_eV": 5.57, "ionisation_energy_hse06_eV": 6.69, "electron_affinity_hse06_eV": 5.33, "work_function_eV": 5.62, "gap_at_face_eV": 0.0, "tensile_surface_stress_averaged_over_directions_N_per_m": 0.4, "outer_atoms_move_out_from_slab_middle_A": {"O": 0.29}, "moment_within_spheres_of_topmost_atoms_μB": {"Ru": 0.27}, "their_moment_within_spheres_in_the_crystal_μB": {"Ru": 0.64}}, "structure": {"cell": {"a": 15.847, "b": 3.809, "c": 8.065, "beta": 102.05}, "sites": [["Bi", "4i", 0.1628, 0, 0.0709], ["Bi", "4i", 0.1771, 0, 0.6066], ["Ru", "4i", 0.4977, 0, 0.2951], ["O", "4i", 0.0045, 0, 0.7016], ["O", "4i", 0.2312, 0, 0.3635], ["O", "4i", 0.2549, 0, 0.8827], ["O", "4i", 0.3887, 0, 0.1691], ["O", "4i", 0.4258, 0, 0.8362], ["O", "4i", 0.4222, 0, 0.4892]], "relaxed_in": "r²SCAN", "starting_structure": "a guess, made by putting other elements into another crystal's structure, and relaxing or resizing it with learned potentials", "slab": {"atoms": 108, "thickness_A": 18.6, "surface_cell": {"a": 7.62, "b": 10.24, "gamma": 79.3}}}, "ground_state": {"method": "r²SCAN", "program": "dft", "energy_above_hull_meV_per_atom": 0, "magnetic_order": "antiferromagnetic"}, "notes_on_the_results": {"notes": ["The slab has no gap. That may be because its faces have states of their own, but also because its d or f electrons have filled other orbitals than in the crystal, so all its values are doubtful.", "HSE06 was run on a mesh that is coarse for a slab with no gap, so its band edges are less sure.", "The surface stress isn't converged with thickness: a thinner slab gives 0.7 N/m.", "The values leave out spin–orbit coupling, which takes the crystal's gap from 0.40 to 0.38 eV, and can move both band edges.", "The remaining notes are on the crystal's structure and ground state.", "The ground state's band edges weren't searched for again with spin–orbit coupling, so its gap with that may be too wide.", "Without a U, the gap in r²SCAN of a compound with moments on an open d shell can be several times too narrow."]}, "run_times": {"this_property": ["The learned potential PET-OMat, first guess at the structure, which DFT may not use (36 atoms): 11 s on 4 vCPUs (AMD EPYC).", "The learned potential PET-OMat, screening and relaxations of candidate slabs, 5 runs: from 9 s (at most 96 atoms) to 9.5 min (at most 200 atoms, 7 faces) on 16 vCPUs, summing to 20 min.", "r²SCAN relaxation in a fixed cell, 6 runs (spin-polarised, cell with vacuum): from 2.0 min (72 atoms, 9 k-points, 10 steps) to 8.6 min (108 atoms, 20 k-points, 10 steps) on 16 vCPUs (AMD EPYC), summing to 25 min.", "r²SCAN single point, 8 runs (spin-polarised): from 23 s (36 atoms, 72 k-points) to 3.4 min (108 atoms, 16 k-points, cell with vacuum) on 16 vCPUs (AMD EPYC), summing to 11 min.", "r²SCAN single point (108 atoms, 48 k-points, spin-polarised, cell with vacuum): 5.7 min on 32 vCPUs (AMD EPYC).", "HSE06 single point with band energies (36 atoms, 18 k-points, bands at 6 k-points, spin-polarised): 62 s on 32 vCPUs (AMD EPYC).", "r²SCAN single point with band energies, 3 runs (spin-polarised): from 10 s (36 atoms, 18 k-points, bands at 1 k-point) to 5.3 min (108 atoms, 16 k-points, bands at 20 k-points, cell with vacuum) on 16 vCPUs (AMD EPYC), summing to 5.8 min.", "HSE06 single point, 2 runs (72 atoms, 6 k-points, spin-polarised, cell with vacuum): 70 min to 2.0 h each on 32 vCPUs (AMD EPYC).", "r²SCAN relaxation in a fixed cell, with its SCF unconverged, 2 runs (144 atoms, 6 k-points, spin-polarised, cell with vacuum): 4.3 h (4 steps) and 9.4 h (5 steps) on 16 vCPUs (AMD EPYC).", "r²SCAN relaxation in a fixed cell, out of memory (144 atoms, 6 k-points, spin-polarised, cell with vacuum): 5 s on 32 vCPUs (AMD EPYC).", "Together these used 342 vCPU-hours.", "These runs were for 3 cuts of its faces together."]}}